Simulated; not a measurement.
{"material": "amorphous SiO₂/largely crystalline HfO₂ with an oxide layer of 75% Tc and 25% Ba", "family": "dipole layers between amorphous silica and largely crystalline hafnia", "design": {"dopant": "Tc", "codopant": "Ba", "share": 25}, "added_cations_1e14_per_cm2": {"Ba": 1.81, "Tc": 5.44}, "method": "Learned potentials made this structure. NEP89 quenched the two films, and PET-MAD relaxed them, and then, with every mass set to 25 u, melted the middle of the stack at 5000 K, held it at 3200 K for 4.5 ps, cooled it to 1400 K in 9 ps and then to 100 K, and relaxed it. r²SCAN at 500 eV (PAW, Γ point, dipole correction) then relaxed it for up to 12 steps, towards 0.12 eV/Å. Atoms tagged 0 stayed where the potentials put them, and those tagged 2 moved as one body. The undoped stacks' and crystalline oxides' values were calculated beforehand in the DFT code, with the same PAW files. A threshold shift is the vacuum step of a blank, which is the same stack with a layer of HfO₂, less this stack's. In trials with Tc alone, no chain of bonds joined the silica to the hafnia in 8 of 11 cells. The shift of such a cell is that of two separate faces with the oxide between them, and not of a bonded gate stack.", "check_against_measurements": "This method missed its check: for six elements, differences between mean shifts were 0.32 V off, where 0.25 was allowed and predicting no change gives 0.44. That supports a large change's direction, and not its size. The other quantities are unchecked. No measured shift was compared for Ba. No measured shift was compared for Tc.", "limits": "There is no silicon channel, gate metal or fixed charge, and the layer was put at the interface by hand. The potentials have no explicit long-range electrostatics. PET-MAD's energies favour large dipoles more than r²SCAN's do, so it probably exaggerates differences between layers. The slab's free faces can set its gap. The melt's height is fixed by an assumed volume for each oxide, which the added thickness mostly repeats.", "note": "This is one small glass. Its step scatters from glass to glass by 0.6 to 1.2 V, depending on the layer, so only the mean of many is a prediction. A state's shares are as the DFT code divides it among the atoms, and another division would give other shares.", "zero_of_the_shifts": "The blank only adds HfO₂ to HfO₂, which should shift nothing, yet its vacuum step lies 0.26 ± 0.05 V from that of the stack with no layer, for an unknown cause. So the zero of these shifts is unsure by about that much, and those from the blank were mostly more negative than the measured ones.", "left_out_of_the_mean_because": "the gap was under 0.2 eV", "r2SCAN": {"vacuum_step_hafnia_less_silica_eV": -0.616, "slab_gap_eV": 0.046, "highest_filled_state_shares": {"Si": 0.0, "O": 0.96, "Hf": 0.04, "Tc": 0.0, "Ba": 0.0}, "lowest_empty_state_shares": {"Si": 0.01, "O": 0.48, "Hf": 0.0, "Tc": 0.5, "Ba": 0.0}, "threshold_shift_V": -1.0, "largest_force_left_eV_per_angstrom": 0.076, "dopants": {"Ba": {"effective_coordination_number": 5.04, "oxygen_bond_angstrom": 2.664, "share_of_its_oxygens_on_Si": 0.45, "share_of_its_oxygens_on_Hf": 0.18}, "Tc": {"effective_coordination_number": 3.96, "oxygen_bond_angstrom": 1.724, "share_of_its_oxygens_on_Si": 0.08, "share_of_its_oxygens_on_Hf": 0.33}}, "Si_O_Si_bridges": 44, "oxygens_on_one_Si": 8, "O_O_bonds": 0}, "structure_from_the_learned_potentials": {"cell_angstrom": [10.5, 10.5, 32.0], "elements": "Si O Si O O O O O O Si O O O O Si Si O Si O Si O O O O Si O Si Si O O Si O O Si Si Si O O O Si O Si O O O Si Si Si Si O O O O O O O O O O O Si Si O O Si O O Si O O O O Hf O O O O O O O O O O O Hf Hf Hf O Hf O O O O O Hf Hf O O Hf O Hf O O O Hf O O O O Hf Hf O O Hf O O O O Hf Hf O O Hf Hf O O Hf O O Hf O O O Hf Hf O O O Hf O Hf O Hf O O O O O O O O O O O O Tc O O O O Tc O Tc Ba Tc Ba O O O Tc Tc O O O O", "tags": "1110101011001010111000011000011000001001101011011110011011100010000111001111212221121112122211122121222212112221222121112112111221111221122122221111111111111111111111111111111", "positions_angstrom": [[7.322, 0.421, 11.699], [1.899, 2.949, 10.874], [2.111, 0.005, 9.953], [9.895, 1.526, 6.363], [3.698, 2.277, 12.675], [2.95, 8.216, 5.641], [3.386, 0.59, 10.736], [3.954, 6.67, 9.066], [8.172, 1.696, 12.18], [8.428, 9.893, 14.405], [7.539, 0.433, 5.595], [5.524, 9.154, 5.566], [8.061, 8.527, 15.099], [8.316, 4.594, 8.007], [0.768, 0.45, 14.104], [4.426, 3.384, 8.889], [1.484, 6.005, 9.77], [7.227, 4.451, 9.187], [1.803, 3.93, 13.491], [0.412, 2.685, 6.906], [1.203, 8.597, 7.552], [1.874, 0.763, 8.53], [1.94, 2.366, 6.49], [7.494, 3.148, 10.114], [8.169, 5.854, 11.639], [10.326, 4.081, 6.341], [7.068, 9.426, 6.036], [8.041, 10.284, 8.636], [0.317, 2.795, 8.535], [5.081, 8.57, 10.506], [2.129, 2.731, 12.49], [9.375, 7.399, 7.586], [2.1, 6.208, 7.135], [9.219, 7.242, 5.969], [4.06, 9.236, 6.296], [2.875, 1.327, 7.34], [0.693, 0.67, 10.496], [3.12, 4.274, 8.56], [8.546, 5.795, 5.644], [8.447, 3.064, 11.413], [7.559, 9.914, 12.95], [1.636, 7.568, 6.362], [0.647, 1.32, 15.464], [5.764, 4.244, 8.536], [9.951, 3.026, 10.92], [4.419, 1.64, 11.369], [8.265, 1.59, 6.472], [4.054, 8.303, 9.357], [0.523, 6.883, 10.731], [4.688, 2.89, 10.394], [7.731, 10.316, 10.236], [0.289, 7.352, 5.436], [3.415, 0.221, 6.297], [1.192, 1.476, 12.954], [2.531, 8.945, 9.801], [9.588, 9.929, 8.3], [8.194, 4.354, 12.351], [5.753, 0.814, 11.721], [9.994, 9.989, 13.851], [7.849, 1.303, 8.05], [10.303, 8.498, 8.35], [2.657, 5.803, 8.61], [7.416, 5.726, 10.189], [7.112, 9.356, 7.668], [8.732, 4.411, 6.463], [4.313, 8.902, 7.847], [8.168, 8.371, 5.435], [0.6, 2.301, 10.081], [1.337, 7.588, 12.009], [10.411, 8.112, 9.898], [4.19, 2.051, 7.986], [7.878, 3.098, 5.97], [2.448, 1.181, 22.393], [4.377, 3.079, 21.291], [1.471, 3.371, 17.596], [10.159, 2.424, 20.683], [0.666, 4.114, 26.564], [4.348, 0.507, 22.836], [4.168, 4.114, 26.564], [0.668, 9.363, 26.565], [9.42, 1.705, 24.555], [7.782, 1.014, 20.754], [2.494, 9.603, 21.648], [7.668, 9.362, 26.564], [9.225, 1.468, 22.387], [6.557, 4.886, 18.927], [5.823, 6.634, 22.302], [4.169, 9.363, 26.564], [2.947, 4.88, 17.977], [5.919, 9.68, 24.745], [5.916, 1.707, 24.555], [9.419, 9.68, 24.744], [7.626, 5.87, 22.781], [5.162, 0.541, 20.124], [1.209, 2.546, 19.398], [2.417, 8.212, 26.135], [4.165, 6.923, 26.502], [0.325, 7.04, 14.433], [9.419, 2.963, 26.137], [2.418, 5.194, 16.121], [4.168, 5.548, 25.034], [7.67, 4.113, 26.565], [7.67, 6.921, 26.505], [4.17, 1.673, 26.512], [9.116, 4.947, 21.865], [2.418, 4.432, 24.746], [4.11, 5.646, 22.781], [8.494, 8.889, 18.927], [9.419, 4.427, 24.742], [5.918, 2.962, 26.138], [9.419, 8.212, 26.136], [7.756, 0.199, 23.002], [0.668, 6.921, 26.509], [4.17, 0.301, 25.039], [2.412, 6.958, 24.551], [1.906, 8.375, 15.98], [0.669, 1.672, 26.51], [0.104, 8.342, 22.281], [9.269, 2.12, 16.382], [1.522, 3.566, 15.465], [2.42, 1.71, 24.557], [5.944, 5.868, 20.474], [8.416, 2.371, 19.432], [2.418, 2.964, 26.139], [2.017, 3.067, 22.256], [0.488, 5.312, 22.634], [2.331, 4.942, 21.933], [5.92, 4.43, 24.747], [5.919, 6.956, 24.553], [6.094, 10.45, 21.946], [5.409, 1.261, 17.048], [8.515, 3.256, 22.55], [4.883, 0.194, 14.575], [7.67, 0.298, 25.037], [0.668, 5.55, 25.035], [7.494, 6.803, 12.697], [5.923, 8.54, 21.812], [7.668, 1.671, 26.507], [0.67, 0.3, 25.038], [2.014, 4.425, 19.918], [7.67, 5.547, 25.035], [9.422, 6.955, 24.553], [5.918, 8.213, 26.135], [2.419, 9.684, 24.748], [6.014, 2.766, 14.849], [1.933, 9.713, 13.853], [2.804, 6.93, 18.319], [3.253, 9.696, 18.015], [9.523, 6.616, 20.263], [3.283, 2.378, 15.578], [3.097, 7.114, 13.951], [7.765, 6.324, 18.018], [0.701, 8.885, 19.652], [0.573, 0.63, 22.841], [8.289, 0.746, 15.323], [1.621, 7.904, 13.786], [2.187, 6.895, 21.039], [10.013, 1.7, 18.266], [6.198, 2.881, 19.453], [2.583, 1.391, 20.276], [4.556, 2.171, 19.879], [10.292, 7.247, 17.567], [4.906, 1.651, 15.481], [5.453, 8.347, 12.914], [1.343, 8.419, 21.157], [8.342, 6.061, 15.076], [7.916, 3.066, 17.554], [9.784, 6.111, 11.388], [8.358, 4.314, 20.025], [9.076, 7.329, 18.732], [3.147, 8.247, 17.171], [3.729, 2.806, 18.498], [10.0, 3.754, 15.529], [4.924, 4.989, 17.869], [4.607, 7.964, 16.372]]}, "structure_after_r2SCAN": {"cell_angstrom": [10.5, 10.5, 32.0], "elements": "Si O Si O O O O O O Si O O O O Si Si O Si O Si O O O O Si O Si Si O O Si O O Si Si Si O O O Si O Si O O O Si Si Si Si O O O O O O O O O O O Si Si O O Si O O Si O O O O Hf O O O O O O O O O O O Hf Hf Hf O Hf O O O O O Hf Hf O O Hf O Hf O O O Hf O O O O Hf Hf O O Hf O O O O Hf Hf O O Hf Hf O O Hf O O Hf O O O Hf Hf O O O Hf O Hf O Hf O O O O O O O O O O O O Tc O O O O Tc O Tc Ba Tc Ba O O O Tc Tc O O O O", "tags": "1110101011001010111000011000011000001001101011011110011011100010000111001111212221121112122211122121222212112221222121112112111221111221122122221111111111111111111111111111111", "positions_angstrom": [[7.235, 0.331, 11.664], [1.831, 2.804, 10.907], [2.098, -0.042, 9.928], [9.895, 1.526, 6.363], [3.633, 2.196, 12.678], [2.95, 8.216, 5.641], [3.366, 0.56, 10.698], [3.954, 6.67, 9.066], [8.112, 1.578, 12.188], [8.263, 9.629, 14.276], [7.539, 0.433, 5.595], [5.524, 9.154, 5.566], [7.875, 8.281, 14.986], [8.316, 4.594, 8.007], [0.61, 0.152, 14.049], [4.426, 3.384, 8.889], [1.482, 5.974, 9.764], [7.23, 4.405, 9.181], [1.523, 3.601, 13.519], [0.412, 2.685, 6.906], [1.203, 8.597, 7.552], [1.874, 0.763, 8.53], [1.94, 2.366, 6.49], [7.462, 3.086, 10.1], [8.18, 5.743, 11.636], [10.326, 4.081, 6.341], [7.068, 9.426, 6.036], [8.041, 10.284, 8.636], [0.317, 2.795, 8.535], [5.093, 8.566, 10.493], [2.025, 2.482, 12.505], [9.375, 7.399, 7.586], [2.1, 6.208, 7.135], [9.219, 7.242, 5.969], [4.06, 9.236, 6.296], [2.875, 1.327, 7.34], [0.647, 0.558, 10.444], [3.12, 4.274, 8.56], [8.546, 5.795, 5.644], [8.403, 2.937, 11.402], [7.398, 9.736, 12.843], [1.636, 7.568, 6.362], [0.378, 1.05, 15.367], [5.764, 4.244, 8.536], [9.898, 2.864, 10.906], [4.367, 1.628, 11.345], [8.265, 1.59, 6.472], [4.063, 8.298, 9.348], [0.492, 6.83, 10.698], [4.624, 2.915, 10.412], [7.707, 10.267, 10.215], [0.289, 7.352, 5.436], [3.415, 0.221, 6.297], [1.246, 1.088, 12.918], [2.529, 8.902, 9.797], [9.588, 9.929, 8.3], [8.207, 4.239, 12.34], [5.712, 0.829, 11.656], [9.833, 9.728, 13.716], [7.849, 1.303, 8.05], [10.303, 8.498, 8.35], [2.657, 5.803, 8.61], [7.412, 5.66, 10.2], [7.112, 9.356, 7.668], [8.732, 4.411, 6.463], [4.313, 8.902, 7.847], [8.168, 8.371, 5.435], [0.562, 2.197, 10.046], [1.308, 7.502, 12.015], [10.404, 8.086, 9.898], [4.19, 2.051, 7.986], [7.878, 3.098, 5.97], [2.076, 0.287, 22.233], [4.071, 2.184, 21.229], [1.229, 2.757, 17.557], [9.85, 1.523, 20.569], [0.292, 3.163, 26.394], [3.954, -0.436, 22.67], [3.794, 3.163, 26.394], [0.293, 8.412, 26.395], [9.045, 0.754, 24.385], [7.467, 0.152, 20.587], [2.12, 8.774, 21.355], [7.294, 8.411, 26.394], [8.865, 0.53, 22.239], [6.356, 4.077, 18.733], [5.474, 5.726, 22.144], [3.795, 8.412, 26.394], [2.734, 4.206, 18.0], [5.544, 8.729, 24.575], [5.542, 0.756, 24.385], [9.045, 8.728, 24.574], [7.241, 4.942, 22.662], [4.842, -0.29, 19.983], [0.928, 1.854, 19.348], [2.043, 7.261, 25.965], [3.79, 5.972, 26.332], [0.2, 6.641, 14.267], [9.045, 2.012, 25.967], [2.179, 4.722, 16.205], [3.794, 4.597, 24.864], [7.296, 3.162, 26.395], [7.296, 5.97, 26.335], [3.795, 0.722, 26.342], [8.756, 4.042, 21.821], [2.043, 3.481, 24.576], [3.792, 4.71, 22.653], [8.227, 8.194, 18.825], [9.045, 3.476, 24.572], [5.544, 2.011, 25.968], [9.045, 7.261, 25.966], [7.398, -0.748, 22.824], [0.294, 5.97, 26.339], [3.795, -0.65, 24.869], [2.038, 6.007, 24.381], [1.704, 7.725, 16.006], [0.295, 0.721, 26.34], [-0.22, 7.482, 22.168], [8.98, 1.781, 16.315], [1.23, 3.168, 15.466], [2.046, 0.759, 24.387], [5.643, 4.938, 20.338], [8.132, 1.578, 19.362], [2.044, 2.013, 25.969], [1.629, 2.168, 22.038], [0.136, 4.422, 22.552], [1.99, 4.07, 21.92], [5.545, 3.479, 24.577], [5.545, 6.005, 24.383], [5.719, 9.542, 21.814], [5.173, 0.737, 16.825], [8.145, 2.32, 22.388], [4.655, -0.104, 14.282], [7.295, -0.653, 24.867], [0.293, 4.598, 24.865], [7.484, 6.657, 12.704], [5.552, 7.642, 21.648], [7.294, 0.72, 26.337], [0.295, -0.651, 24.868], [1.761, 3.691, 19.885], [7.296, 4.596, 24.865], [9.047, 6.004, 24.383], [5.544, 7.262, 25.965], [2.045, 8.733, 24.578], [5.774, 2.448, 14.776], [1.761, 9.376, 14.066], [2.694, 6.291, 18.377], [3.132, 9.011, 17.977], [9.132, 5.849, 20.189], [3.045, 1.965, 15.473], [2.982, 6.778, 13.926], [7.44, 5.689, 17.964], [0.309, 7.821, 19.482], [0.217, -0.299, 22.664], [8.063, 0.471, 15.176], [1.512, 7.585, 13.818], [1.901, 6.04, 21.041], [9.701, 1.117, 18.101], [5.895, 2.069, 19.376], [2.295, 0.6, 20.096], [4.276, 1.357, 19.769], [9.944, 6.444, 17.426], [4.671, 1.276, 15.305], [5.383, 8.071, 12.863], [0.994, 7.519, 21.026], [8.204, 5.795, 15.071], [7.58, 2.586, 17.543], [9.781, 6.027, 11.357], [8.097, 3.514, 19.962], [8.803, 6.627, 18.672], [2.987, 7.553, 17.167], [3.454, 2.083, 18.427], [9.727, 3.466, 15.576], [4.687, 4.2, 17.734], [4.416, 7.26, 16.323]]}, "run_times": ["melt and quench of 2 cells with the learned potential PET-MAD, 64 runs (175 atoms): 2,248 to 10,662 s each on 4 vCPUs (AMD EPYC, Intel Xeon).", "r²SCAN relaxation, 127 runs (175 atoms): 218 to 2,602 s each on 16 vCPUs (AMD EPYC, Intel Xeon).", "HSE06 single point, 2 runs (175 atoms): 895 to 1,028 s each on 16 vCPUs (AMD EPYC)."]}